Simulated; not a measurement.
{"formula": "Ti2FePtSb2", "space_group": "I-42d", "property": "point defect", "of": {"defect": "Sn on Sb's site"}, "method": {"name": "HSE06 supercell at one k-point, with the atoms held where r²SCAN left them after a search in PBEsol, and corrected for its size", "program": "VASP 6.6.1, with our DFT code for the band gap and the permittivities, and pydefect 0.10.1 for the correction"}, "notes": ["Charges from +1 to −1 were calculated, in a supercell of 60 atoms whose images lie 11.3 Å apart. There, at one mean-value k-point, away from Γ, VASP relaxed nine defect structures with PBEsol, and then, with r²SCAN, the best at each charge that the defect held. A relaxation stops, often at its first step in the second functional, once it is predicted to gain under 4 meV more in the first or 8 meV in the second, and that gain is counted. One that runs out of steps may have up to 50 meV left. The size correction (after Kumagai and Oba) uses a static permittivity of 32 to 34 by axis.", "HSE06 may make the gap of a non-magnetic compound of Fe far too wide, as it does pyrite's by over 1 eV, so levels may lie nearer one edge or both than is given."], "caution": "Some of these results are doubtful; see the notes after them.", "structure": {"cell": {"a": 6.056, "c": 11.966}, "sites": [["Ti", "8d", 0.2374, 0.25, 0.125], ["Fe", "4a", 0, 0, 0], ["Pt", "4b", 0, 0, 0.5], ["Sb", "8d", 0.769, 0.25, 0.125]], "relaxed_in": "r²SCAN", "starting_structure": "a calculated one from the Open Quantum Materials Database"}, "values": {"host_band_gap_eV": 1.59, "stable_charges": null, "transition_levels": null}, "ground_state": {"method": "r²SCAN", "program": "our DFT code", "energy_above_hull_meV_per_atom": 0, "magnetic_order": "none"}, "notes_on_the_results": {"notes": ["VASP then ran HSE06 on three of the defect's structures and on the perfect cell, with the atoms held. Those are the states that were stable in r²SCAN or might become so, and the hybrid hasn't tested any other charge. The valence-band top is the perfect cell's highest level, moved by r²SCAN's step from its k-point to the true top, and the gap of 1.6 eV is HSE06's by our DFT code. These values leave out spin–orbit coupling, which narrows the ground state's gap by 0.05 eV.", "The defect seems to be neutral at every Fermi level, with no level found in the gap. No positive state was found to be stable in the gap. No negative state was found to be stable in the gap.", "Counting from the valence-band top, the study from r²SCAN's energies, in the same gap, has (0/−1) at 0.18 eV.", "At a charge of 0, with one unpaired electron, it has 2 Fe at 2.59 Å, 2 Pt at 2.69 Å and 5 Ti at 2.86 to 3.04 Å, where Sb had 2 Fe at 2.55 Å, 2 Pt at 2.68 Å and 5 Ti at 2.84 to 3.03 Å.", "At a charge of 0 the host's own atoms have taken moments in the hybrid, which the runs without spin lack. That can make it far too stable, so these levels and energies can't be trusted. This method has missed carriers that trap themselves on low-spin Co in its oxides, so it may miss one on Fe and Pt here, and a level near a band edge may in truth be deeper.", "In our runs such a defect very seldom keeps an odd electron at every Fermi level, so another stable charge and its level may well have been missed. Only the nearest neighbours are listed, so longer bonds may be left out.", "The remaining notes are on the crystal's structure and ground state.", "Without spin–orbit coupling, a narrow gap in r²SCAN of a compound of Sb, Te, Hg or Tl can be too wide as well as too narrow."], "on_the_method": {"known_error": "Only two deep acceptors' levels were checked, which were 0.06 and 0.13 eV deeper than measured."}}, "run_times": {"this_property": ["Our DFT code, r²SCAN single point (12 atoms, 75 k-points): 9 s on 4 vCPUs (AMD EPYC).", "Our DFT code, HSE06 single point with band energies (12 atoms, 75 k-points, bands at 4 k-points): 1.8 min on 16 vCPUs (AMD EPYC).", "Our DFT code, r²SCAN single point with band energies (12 atoms, 5×5×5 k-mesh, bands at 4 k-points): 9 s on 4 vCPUs (AMD EPYC).", "Our DFT code, r²SCAN DFPT Γ-point phonons, permittivity and Born charges with their ground state (12 atoms, 5×5×5 k-mesh, further k-points of its own for the field's response): 55 s on 16 vCPUs (AMD EPYC).", "pydefect, finite-size charge corrections, 10 runs: 1 to 3 s each on 4 vCPUs (AMD EPYC), summing to 21 s.", "Its runs, timed or not, include those on the perfect crystal, and the semilocal search for the defect's structures."]}}